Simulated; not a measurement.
{"formula": "V2FeNi5", "space_group": "Pbam", "property": "orbital make-up of the electronic states", "method": {"name": "r²SCAN, with Löwdin's projections of the states", "program": "our DFT code", "known_error": "In our tests on 61 crystals, our DFT code and VASP agreed within 0.05 eV on a centre and 1 point on a share nine times in ten, but another choice of orbitals often changes a share by 10 to 60% of itself, and typically moves a centre by 0.1 eV, or by 0.3 for an early metal's d and 0.7 for a metal's p."}, "notes": ["Our DFT code projects the states on free atoms' orbitals, made orthogonal by Löwdin's method, and our own script averages over energy, so counts and shares are approximate.", "A shell's centre is the mean energy of the middle 80% of its filled states, over all its element's atoms, and its marks are the means around their 10% and 90% points. Its count includes its share of the bonds, so a formally empty shell has one too.", "Energies are from the Fermi level, and states are counted down to −12 eV, or −17 for V 3d. A shell may have gaps between its marks, so its centre is a mean and needn't be a level. Weight in a distant band can pull a mark far out, and the centre too.", "Densities of states are of both spins, and are converged to about 5%, except beside narrow peaks and in dips. Those at the Fermi level are averaged over about 0.1 eV, so beside a steep edge they take in its tail.", "The rest of the states lies in shells that aren't named, such as most elements' outer s, or in no orbital, as between the atoms. Most metals' empty p shells aren't projected on, so their neighbours' counts and shares take in part of that weight.", "The remaining notes are on the crystal's structure and ground state.", "r²SCAN puts the magnetic metals Cr, Fe and Co too low in energy beside many of their compounds, so one that has been made can seem unstable, most of all where that element is among its competing phases.", "r²SCAN can give a metal moments that are too large, or that the real one lacks, and can choose the wrong order."], "structure": {"cell": {"a": 5.044, "b": 10.092, "c": 3.497}, "sites": [["V", "4g", 0.2451, 0.1252, 0], ["Fe", "2b", 0, 0, 0.5], ["Ni", "2d", 0, 0.5, 0.5], ["Ni", "4g", 0.2428, 0.3744, 0], ["Ni", "4h", 0.0096, 0.7501, 0.5]], "relaxed_in": "r²SCAN", "starting_structure": "a calculated one from the Alexandria database"}, "values": {"filled_shells": {"V 3d": {"electrons_per_atom": 3.9, "centre_eV": -2.67, "lower_mark_eV": -4.8, "upper_mark_eV": -0.5}, "Fe 3d": {"electrons_per_atom": 6.8, "centre_eV": -3.03, "lower_mark_eV": -4.8, "upper_mark_eV": -0.9}, "Ni 3d": {"electrons_per_atom": 8.8, "centre_eV": -2.43, "lower_mark_eV": -4.2, "upper_mark_eV": -0.9}}, "states_at_the_fermi_level_per_eV_per_atom": 0.66, "mean_states_per_eV_per_atom_in_ranges_from_the_fermi_level": {"−1.5 to 0 eV": 1.17, "−0.3 to 0 eV": 0.66, "0 to 0.3 eV": 0.86, "0 to 1.5 eV": 1.23}, "shares_at_the_fermi_level_percent": {"V 3d": 43, "Ni 3d": 42, "Fe 3d": 8, "the rest": 6}, "states_at_the_fermi_level_per_eV_per_atom_of_its_element": {"V 3d": 1.14, "Fe 3d": 0.43, "Ni 3d": 0.45}}, "ground_state": {"method": "r²SCAN", "program": "our DFT code", "energy_above_hull_meV_per_atom": 51, "magnetic_order": "ferrimagnetic"}, "notes_on_the_results": {"notes": ["Within 1.5 eV of the Fermi level the density of states, per eV and atom and averaged over about 0.1 eV, is highest (1.92) at +0.85 eV. It stays above half of that from +0.63 to +1.38 eV. Within 1.5 eV of the Fermi level it is lowest (0.63) at −0.05 eV."]}, "run_times": {"this_property": ["Our DFT code, r²SCAN single point with density of states (16 atoms, 280 k-points, 1,729-point k-mesh for the density of states, spin-polarised): 3.3 min on 16 vCPUs (Intel Xeon)."]}}